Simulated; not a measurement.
{"formula": "LaFeCoGe2", "space_group": "I-4m2", "property": "band gap", "method": {"name": "HSE06, without phonons or spin–orbit coupling", "program": "dft", "known_error": "In our tests HSE06 closed several narrow gaps, of up to 0.3 eV, and an optical one of 0.75 eV. A zero can also be false where the real crystal has a lower symmetry."}, "notes": ["The remaining notes are on the crystal's structure and ground state.", "r²SCAN puts the magnetic metals Cr, Fe and Co too low in energy beside many of their compounds, so one that has been made can seem unstable, most of all where that element is among its competing phases.", "r²SCAN can give a metal moments that are too large, or that the real one lacks, and can choose the wrong order."], "caution": "The crystal's structure or ground state is in some doubt; see the notes after the results.", "structure": {"cell": {"a": 4.151, "c": 10.388}, "sites": [["La", "2a", 0, 0, 0], ["Fe", "2c", 0, 0.5, 0.25], ["Co", "2d", 0, 0.5, 0.75], ["Ge", "4e", 0, 0, 0.3682]], "relaxed_in": "r²SCAN", "starting_structure": "a calculated one from the Alexandria database"}, "values": {"band_gap_eV": 0.0}, "ground_state": {"method": "r²SCAN", "program": "dft", "energy_above_hull_meV_per_atom": 79, "band_gap_eV": 0.0, "magnetic_order": "antiferromagnetic"}, "notes_on_the_results": {"notes": ["The remaining notes are on the crystal's structure and ground state.", "In its magnetic order, a distortion strains the crystal by up to 0.8%, which is averaged out in the structure that is given."]}, "run_times": {"this_property": ["HSE06 single point with band energies (10 atoms, 90 k-points, bands at 11 k-points, spin-polarised): 82 s on 16 vCPUs (AMD EPYC).", "HSE06 single point (10 atoms, 90 k-points, spin-polarised): 46 s on 16 vCPUs (AMD EPYC).", "Together these used 34 vCPU-minutes."]}}